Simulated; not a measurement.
{"formula": "Pd5Sb", "space_group": "C2/m", "property": "optical response and colour of a metal", "method": {"name": "r²SCAN", "program": "dft", "known_error": "In our tests on 21 metals, its reflectance near 633 nm missed the measured one by 4 percentage points in the median, but by 19 to 28 in copper, TiN and AuAl₂, and in an earlier test by 38 in VN."}, "notes": ["The spectrum is that of independent particles, without local fields or spin–orbit coupling. The free electrons' damping isn't calculated, but taken as 0.1 eV. The transitions between bands are smeared by 0.1 eV, and their lifetimes, which would smooth peaks and dips, are left out.", "A reflectance is a flat surface's at normal incidence, and the colour is that of its mirror reflection in daylight. They and ε are means over polarisations. The film is free-standing and has that mean ε, and the sunlight is AM1.5G. The sphere is far smaller than the wavelength, and a value for a range is a mean over photon energy.", "The lowest plasmon is taken as the first energy at which ε₁ rises through zero with an ε₂ under 2, or under 5 if that zero is sharp."], "values": {"unscreened_plasma_energy_of_free_electrons_eV": 4.25, "least_unscreened_plasma_energy_over_polarisations_eV": 4.08, "polarisation_of_plasmon_and_onset": "none, as they are those of the mean ε", "lowest_plasmon_eV": null, "interband_onset_eV": null, "reflectance_percent": {"450 nm": 53, "550 nm": 59, "633 nm": 63, "650 nm": 64}, "permittivity_at_633_nm": {"ε1": -8.6, "ε2": 18}, "interband_ε2": {"0.5 eV": 84, "0.75 eV": 60, "1 eV": 45, "1.25 eV": 37, "1.5 eV": 26, "2 eV": 17, "3 eV": 10, "5 eV": 6.1}, "plasmonic_quality_−ε1/ε2_at_633_nm": 0.48, "colour_CIELAB": {"L*": 81, "a*": 1, "b*": 6, "C*": 6}, "sunlight_absorbed_by_an_opaque_piece_percent": 35, "daylight_through_a_10_nm_film_percent": 28, "width_of_hyperbolic_range_eV": 0.0, "absorption_of_a_small_sphere_in_water_um2_per_um3": {"400 to 700 nm": 20, "700 to 1350 nm": 4.3}, "mean_interband_ε2_from_800_to_2500_nm": 48}, "structure": {"cell": {"a": 5.695, "b": 7.846, "c": 8.574, "beta": 94.89}, "sites": [["Pd", "4g", 0, 0.2077, 0], ["Pd", "4i", 0.2562, 0, 0.5088], ["Pd", "4i", 0.3132, 0, 0.8476], ["Pd", "8j", 0.0182, 0.2412, 0.6668], ["Sb", "4i", 0.2399, 0, 0.1965]], "relaxed_in": "r²SCAN", "starting_structure": "a calculated one, made by putting other elements into a structure from the Materials Project or the Crystallography Open Database and relaxing it with the learned potential PET-OMat"}, "ground_state": {"method": "r²SCAN", "program": "dft", "energy_above_hull_meV_per_atom": 0, "magnetic_order": "none"}, "notes_on_the_results": {"notes": ["The free electrons' plasma energy is 4.25 eV (4.5 along b, 4.1 at 32° from c and 4.1 at 37° from a). The mean ε₁ first rises through zero at 7.03 eV, but with an ε₂ of 4.0 that is too damped to count as a plasmon. With such a loss a zero counts only if its width is under a fifth of its energy, and this one's width is more than that energy. The mean ε has no plasmon up to 24 eV.", "The mean ε₂ of the transitions between bands is already over 1 at 0.3 eV, the lowest energy that is looked at, so no onset is given.", "The absorption of a small sphere of it in water has no strong, clear peak between 0.5 and 5 eV, but rises to 72 μm² per μm³ by 5 eV. The sphere's plasmon needs ε₁ near −3.5 and a small ε₂.", "From 5.67 eV to 6.34 eV, ε₁ is negative for one polarisation and positive for another, and that is the widest of several such stretches. But to count as hyperbolic it has to be larger in size than ε₂ in both, and no such range is 0.05 eV wide. Within that stretch it comes nearest at 6.20 eV, where ε is −0.46 + 5.1i at 42° from c and 0.46 + 5.1i at 38° from a."]}, "run_times": {"this_property": ["r²SCAN single point with independent-particle optics (12 atoms, 324 k-points, 215 bands, k·p interpolation between the k-points): 1.7 min on 16 vCPUs (AMD EPYC)."]}}